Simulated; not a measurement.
{"formula": "Ca6Ag5Zn", "space_group": "Cmmm", "property": "relaxed structure and formation energy", "method": {"name": "r²SCAN", "program": "dft", "known_error": "On alloys and other crystals with few anions or none in our tests, it missed measured formation enthalpies by 0.05 eV per atom and volumes by 1.5% on average. Its competing phases and elements may have used any of our builds. Put on one zero, their energies agreed within 0.13 meV per atom in nine of ten, but about one magnetic run in fifty ended in another state."}, "notes": ["A learned potential took the relaxation's first steps, and DFT finished it. No distortion of lower symmetry was looked for, except any that an order of spins or orbitals brings, so the crystal may be unstable against one.", "The hull is built from a list of measured and predicted phases of these elements, in the same method. Most of those were relaxed by a learned potential and then loosely by DFT, which in a few left the potential's cell as it was.", "In our tests the cohesive energies of 22 transition metals missed by 0.4 eV per atom on average, and a compound carries its elements' errors in proportion.", "The states at the Fermi level are averaged over about 0.1 eV.", "A label such as Ca1 counts that element's sites, in the structure's order.", "The formation energy is relative to fcc Ca, fcc Ag and hcp Zn.", "Our list of phases has no other structure of this formula, so none was compared."], "values": {"formation_energy_eV_per_atom": -0.264, "energy_above_hull_meV_per_atom": 36, "cohesive_energy_eV_per_atom": 2.62, "band_gap_eV": 0.0, "states_at_fermi_level_per_eV_per_atom": 0.78, "unenhanced_sommerfeld_coefficient_mJ_per_K2_per_mol_of_atoms": 1.84, "density_g_per_cm3": 4.69, "volume_Å3_per_atom": 24.94, "magnetic_order": "none", "dimensions_of_bonding": 3, "is_polar": false, "nearest_neighbours_Å": {"Ca–Ag": 3.17, "Ca–Zn": 3.17}, "neighbours": {"Ca1": "6 Ag (2 at 3.17, 2 at 3.19 and 2 at 3.21 Å), 2 Zn at 3.18 Å and 6 Ca (1 at 3.66, 4 at 3.67 and 1 at 3.71 Å)", "Ca2": "1 Zn at 3.17 Å, 7 Ag (2 at 3.18, 2 at 3.19 and 3 at 3.20 Å) and 6 Ca at 3.65 to 3.71 Å", "Ag1": "8 Ca at 3.19 Å, 2 Zn at 3.68 Å and 4 Ag at 3.69 Å", "Ag2": "8 Ca (2 at 3.19, 4 at 3.20 and 2 at 3.21 Å) and 6 Ag (2 at 3.66, 2 at 3.68 and 2 at 3.69 Å)", "Ag3": "8 Ca (2 at 3.17, 4 at 3.18 and 2 at 3.20 Å), 2 Zn at 3.67 Å and 4 Ag (2 at 3.68 and 2 at 3.70 Å)", "Zn": "8 Ca (4 at 3.17 and 4 at 3.18 Å) [cube]"}, "lowest_mixture_of_other_formulas": [{"formula": "CaAg", "space_group": "Pnma", "share_of_atoms": 0.708, "formation_energy_eV_per_atom": -0.308, "structure_is_by_analogy": true}, {"formula": "Ca5Ag3", "space_group": "I4/mcm", "share_of_atoms": 0.167, "formation_energy_eV_per_atom": -0.257, "structure_is_from": "the Materials Project"}, {"formula": "CaZn2", "space_group": "Imma", "share_of_atoms": 0.125, "formation_energy_eV_per_atom": -0.318, "structure_is_from": "the Materials Project"}], "energy_above_that_mixture_meV_per_atom": 36}, "structure": {"cell": {"a": 5.202, "b": 15.62, "c": 7.368}, "sites": [["Ca", "4k", 0, 0, 0.2518], ["Ca", "8n", 0, 0.334, 0.2521], ["Ag", "2b", 0.5, 0, 0], ["Ag", "4i", 0, 0.1676, 0], ["Ag", "4j", 0, 0.1658, 0.5], ["Zn", "2c", 0.5, 0, 0.5]], "relaxed_in": "r²SCAN", "before_relaxation": {"source": "a calculated one from the Alexandria database", "space_group": "Cmmm", "cell": {"a": 5.227, "b": 15.72, "c": 7.447}, "sites": [["Ca", "4k", 0, 0, 0.2514], ["Ca", "8n", 0, 0.3339, 0.2519], ["Ag", "2b", 0.5, 0, 0], ["Ag", "4i", 0, 0.1675, 0], ["Ag", "4j", 0, 0.1658, 0.5], ["Zn", "2c", 0.5, 0, 0.5]]}}, "notes_on_the_results": {"notes": ["The CaAg in the mixture lies 2 meV per atom below a measured form, which is in space group Cmcm (COD 1509163).", "The relaxed crystal is itself among the listed phases, one from Alexandria.", "No lower state came from starting with parallel spins."]}, "run_times": {"relaxation_and_ground_state": ["The learned potential PET-MAD, first guess at the structure, which DFT may not use (12 atoms): 12 s on 4 vCPUs (AMD EPYC).", "r²SCAN single point, 4 runs (12 atoms): from 13 s (120 k-points, light settings) to 25 s (120 k-points, spin-polarised, light settings) on 4 vCPUs (AMD EPYC), summing to 85 s.", "r²SCAN single point (12 atoms, 320 k-points): 9 s on 16 vCPUs (AMD EPYC).", "r²SCAN relaxation (12 atoms, 144 k-points, 4 steps): 11 s on 16 vCPUs (AMD EPYC).", "r²SCAN single point with band energies (12 atoms, 144 k-points, bands at 134 k-points): 20 s on 16 vCPUs (AMD EPYC).", "Together these used 17 vCPU-minutes."]}}